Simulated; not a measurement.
{"formula": "Pd5AgP", "space_group": "P4/mmm", "property": "surface energy and work function", "of": {"face": "(1 0 0)", "terminations": ["Pd3P, with Pd2Ag at 1.97 Å beneath it as cut", "Pd2Ag, with Pd3P at 1.97 Å beneath it as cut"]}, "method": {"name": "r²SCAN on a slab", "program": "dft", "known_error": "In our r²SCAN tests, work functions were 0.2 eV too low on average and up to 0.7 (37 faces of 16 crystals), and five elements' mean surface energies within 21% of measurement; compounds' are untested."}, "notes": ["The surface stress is rough: in our test on one face of a metal, it went from 0.8 to 1.9 N/m with the mesh and the thickness.", "The cut breaks 22.1 Pd–Pd (2.78 to 2.85 Å), 14.7 Pd–Ag (2.78 to 2.85 Å) and 7.4 Pd–P (2.41 Å) bonds per nm², for the two new faces together.", "The slab's two sides differ, so its energy and stress are their means, and any pair of numbers is in the order of the terminations.", "The slab is bare and stoichiometric. A learned potential (PET-OMat) chose its cut and starting positions, from which r²SCAN relaxed it, with its middle held. A reconstruction may have been missed, and no other thickness was tried."], "structure": {"cell": {"a": 3.931, "c": 6.917}, "sites": [["Pd", "1a", 0, 0, 0], ["Pd", "4i", 0, 0.5, 0.2992], ["Ag", "1c", 0.5, 0.5, 0], ["P", "1b", 0, 0, 0.5]], "relaxed_in": "r²SCAN", "starting_structure": "a calculated one from the Materials Project", "slab": {"atoms": 28, "thickness_A": 15.7, "surface_cell": {"a": 3.93, "b": 6.92, "gamma": 90.0}}}, "values": {"mean_surface_energy_J_per_m2": 1.43, "work_function_eV": [4.93, 4.49], "mean_tensile_surface_stress_averaged_over_directions_N_per_m": 1.9, "outer_atoms_move_out_from_slab_middle_A": [{"Pd": -0.01, "P": -0.09}, {"Pd": -0.07, "Ag": 0.0}]}, "ground_state": {"method": "r²SCAN", "program": "dft", "energy_above_hull_meV_per_atom": 6, "magnetic_order": "none"}, "notes_on_the_results": {"notes": ["Another cut of this face gives 1.49 J/m²."]}, "run_times": {"this_property": ["The learned potential PET-OMat, first guess at the structure, which DFT may not use (7 atoms): 7 s on 4 vCPUs (AMD EPYC).", "The learned potential PET-OMat, screening and relaxations of candidate slabs, 4 runs (at most 112 atoms): from 30 s (1 face) to 5.0 min (13 faces) on 16 vCPUs, summing to 6.7 min.", "r²SCAN relaxation in a fixed cell, 5 runs (cell with vacuum): from 69 s (28 atoms, 49 k-points, 4 steps) to 98 s (56 atoms, 30 k-points, 4 steps) on 16 vCPUs (AMD EPYC), summing to 6.6 min.", "r²SCAN single point, 8 runs: from 19 s (14 atoms, 10×10×10 k-mesh) to 1.8 min (56 atoms, 56 k-points, cell with vacuum) on 16 vCPUs (AMD EPYC), summing to 8.8 min.", "r²SCAN single point, 2 runs (7 atoms): 40 s (1,904 k-points) and 55 s (1,862 k-points) on 4 vCPUs (AMD EPYC).", "Together these used 6.0 vCPU-hours.", "These runs were for 5 cuts of its faces together."]}}